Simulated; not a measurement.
{"material": "amorphous HfO₂", "defect": "Ag in place of Hf", "method": "These results are calculated by density functional theory, in the hybrid HSE06 unless a key names another functional. The film is modelled by 6 periodic cells, with no surface, which were chosen from 12 for a low energy and a wide gap. First the learned potential PET-MAD-S 1.6 quenched them from the melt at about 70 K/ps, with springs to keep hot anions from pairing. r²SCAN then aged each by keeping whichever of over 100 local disturbances lowered it, and r²SCAN+rVV10 relaxed it to zero stress. Plain r²SCAN then relaxed its atoms once more. Each site is a random Hf atom of a cell. The film only relaxes about the defect, and isn't melted or annealed with it, so an impurity that was there during growth may be bonded otherwise. Our plane-wave PAW DFT code relaxed each charge at fixed volume and spin, first in r²SCAN (500 eV) from distorted starts and from the neighbouring charges' structures, and then in HSE06 (450 eV) from the best of those, at Γ. Spin–orbit coupling and zero-point motion are left out. Charged cells have Kumagai and Oba's correction, and vertical levels that of Gake et al., both in our own code, with the film's dielectric constants from perturbation theory in r²SCAN, at Γ in one to three of its cells.", "known_error": "In our tests, mostly on vacancies, H and main-group guests in oxides and nitrides, a site's thermodynamic level in HSE06 moved by 0.05 eV in VASP at the same structures (root mean square), by 0.2 in a cell four times as large, and by 0.2 with 60% more starts, which moved a mean of six sites by 0.1. Most hardly moved, and a few by 1 eV or more. Those starts moved HSE06's vertical levels by 0.4 eV, and formation energies in both HSE06 and r²SCAN by 0.2, apart from two sites in Si₃N₄. Where we compared them, HSE06's gaps of such cells lay from about 1.5 eV under measured ones (SiO₂ and AlN) to about 1 over (Nb₂O₅), so whether a level near an edge is in a real film's gap isn't settled.", "check_against_measurements": "In HSE06, eleven vertical levels in amorphous oxides were 0.9 eV from measured absorption, photoemission and detrapping energies (root mean square), which misses our bar of 0.6, though an absorption also has the attraction that these leave out. The error in a change was 1.2 eV, against 2.1 for predicting none. HSE06's thermodynamic levels in two silicate glasses failed against redox potentials in melts: under 80% of pairs were in order, and changes were worse than predicting none. A melt compensates each charge and these cells don't, and the errors follow the defect's charge, by about 1 eV for each unit.", "definitions": "A level is the Fermi level at which two relaxed charges are equal in energy, whatever barrier lies between them. A vertical level keeps the atoms of its first charge, and has no attraction between electron and hole. Each method's edges are its own highest filled and lowest empty levels of the same cell with nothing added. They can be tail states, and they and the film's own traps can lie on the miscoordinated atoms that a fast quench leaves. U is the level at which a charge gains an electron less that at which it loses one. It is given only at sites where every carrier is on or beside the defect, and the spin on the Ag changes in both steps with no bond between anions made or broken, so its mean needn't be the difference of the mean levels. A carrier counts as spread if under about half of it lies in a sphere of 15 atoms' volume. So small a cell can't hold a shallow, hydrogen-like state. A state with no unpaired electron is spin-restricted. Each method has its own state of each charge, which is the lowest that it found, except that one with a spread carrier has to be 0.7 eV lower to count, and one with a carrier trapped elsewhere 0.5 eV. Charges that weren't tried can be lower, as the film itself can trap further carriers. A bond is any contact within 0.45 Å of the covalent radii's sum that no third atom bridges at over 80°. Formation energies have the Fermi level at the method's own valence edge, and exchange atoms with fcc Ag and hcp Hf. They leave out what the glass itself gained, where undoing the defect shows a gain. If the Ag held all the change, its formal valence would be the charge plus 4.", "charges_tried": ["0", "−1", "−2", "−3"], "sites": 6, "levels": [{"charges": "0/−1", "above_valence_edge_in_hse06_ev": {"mean": 1.27, "standard_deviation": 0.17, "sites": 6}, "below_conduction_edge_in_hse06_ev": {"mean": 4.35, "standard_deviation": 0.13, "sites": 6}, "above_valence_edge_by_site_in_hse06_ev": [1.41, 1.11, 1.34, 1.02, 1.3, 1.43], "above_valence_edge_in_r2scan_ev": {"mean": 0.52, "standard_deviation": 0.26, "sites": 6}, "notes_on_hse06": ["At 2 of the 6 sites the spin changes on the atoms beside the Ag, and hardly on the Ag itself."]}, {"charges": "−1/−2", "above_valence_edge_in_hse06_ev": {"mean": 1.76, "standard_deviation": 0.31, "sites": 6}, "below_conduction_edge_in_hse06_ev": {"mean": 3.85, "standard_deviation": 0.32, "sites": 6}, "above_valence_edge_by_site_in_hse06_ev": [1.86, 1.45, 1.45, 1.71, 1.83, 2.28], "above_valence_edge_in_r2scan_ev": {"mean": 1.22, "standard_deviation": 0.3, "sites": 6}}, {"charges": "−2/−3", "above_valence_edge_in_hse06_ev": {"mean": 2.38, "standard_deviation": 0.34, "sites": 6}, "below_conduction_edge_in_hse06_ev": {"mean": 3.24, "standard_deviation": 0.33, "sites": 6}, "above_valence_edge_by_site_in_hse06_ev": [2.57, 1.85, 2.08, 2.54, 2.46, 2.77], "above_valence_edge_in_r2scan_ev": {"mean": 1.76, "standard_deviation": 0.32, "sites": 6}}], "vertical_levels": [{"from_charge": "0", "to_charge": "−1", "above_valence_edge_in_hse06_ev": {"mean": 2.93, "standard_deviation": 0.41, "sites": 6}, "below_conduction_edge_in_hse06_ev": {"mean": 2.69, "standard_deviation": 0.43, "sites": 6}, "above_valence_edge_by_site_in_hse06_ev": [2.95, 3.46, 3.31, 2.37, 2.79, 2.67]}, {"from_charge": "−1", "to_charge": "0", "above_valence_edge_in_hse06_ev": {"mean": 0.16, "standard_deviation": 0.24, "sites": 3}, "below_conduction_edge_in_hse06_ev": {"mean": 5.46, "standard_deviation": 0.18, "sites": 3}, "above_valence_edge_by_site_in_hse06_ev": [null, null, null, -0.11, 0.28, 0.31], "notes_on_hse06": ["At 3 of the 6 sites there is no value, as a carrier lay away from the defect, the orbital nearest the gap wasn't the defect's, the changed state wasn't found on it, or a calculation failed. The mean leaves such sites out.", "At 1 of the 6 sites it lies within the valence band."]}, {"from_charge": "−1", "to_charge": "−2", "above_valence_edge_in_hse06_ev": {"mean": 3.05, "standard_deviation": 0.28, "sites": 6}, "below_conduction_edge_in_hse06_ev": {"mean": 2.57, "standard_deviation": 0.29, "sites": 6}, "above_valence_edge_by_site_in_hse06_ev": [3.21, 2.76, 2.76, 2.96, 3.1, 3.49]}, {"from_charge": "−2", "to_charge": "−1", "above_valence_edge_in_hse06_ev": {"mean": 0.71, "standard_deviation": 0.3, "sites": 6}, "below_conduction_edge_in_hse06_ev": {"mean": 4.91, "standard_deviation": 0.3, "sites": 6}, "above_valence_edge_by_site_in_hse06_ev": [0.75, 0.36, 0.45, 0.69, 0.79, 1.2]}, {"from_charge": "−2", "to_charge": "−3", "above_valence_edge_in_hse06_ev": {"mean": 3.8, "standard_deviation": 0.35, "sites": 6}, "below_conduction_edge_in_hse06_ev": {"mean": 1.82, "standard_deviation": 0.33, "sites": 6}, "above_valence_edge_by_site_in_hse06_ev": [3.9, 3.32, 3.51, 3.85, 3.92, 4.31]}, {"from_charge": "−3", "to_charge": "−2", "above_valence_edge_in_hse06_ev": {"mean": 1.04, "standard_deviation": 0.27, "sites": 6}, "below_conduction_edge_in_hse06_ev": {"mean": 4.57, "standard_deviation": 0.26, "sites": 6}, "above_valence_edge_by_site_in_hse06_ev": [1.26, 0.6, 0.82, 1.2, 1.14, 1.24]}], "u_by_charge_in_hse06_ev": {"−1": {"mean": 0.85, "sites": 1}, "−2": {"mean": 0.61, "standard_deviation": 0.15, "sites": 6}}, "states_in_hse06": [{"charge": "0", "sites_by_where_its_carriers_lie": {"on or beside the defect": 6}, "sites_where_it_is_the_lowest_of_the_charges_tried_somewhere_in_the_gap": 6, "sites_by_unpaired_electrons": {"1": 6}, "sites_by_element_with_most_spin": {"Ag": 3, "O": 3}, "sites_with_a_new_bond_between_anions": {"O–O": 3}, "spin_on_the_added_Ag_where_the_state_has_unpaired_electrons": {"mean": 0.29, "standard_deviation": 0.22, "sites": 6}, "bonds_of_the_added_Ag": {"O": {"mean_number": 4.8, "mean_length_angstrom": 2.13}}, "formation_energy_in_r2scan_ev": {"mean": 12.63, "standard_deviation": 0.12, "sites": 6}}, {"charge": "−1", "sites_by_where_its_carriers_lie": {"on or beside the defect": 6}, "sites_where_it_is_the_lowest_of_the_charges_tried_somewhere_in_the_gap": 6, "sites_by_unpaired_electrons": {"0": 6}, "bonds_of_the_added_Ag": {"O": {"mean_number": 4.7, "mean_length_angstrom": 2.08}}, "formation_energy_in_r2scan_ev": {"mean": 13.15, "standard_deviation": 0.37, "sites": 6}}, {"charge": "−2", "sites_by_where_its_carriers_lie": {"on or beside the defect": 6}, "sites_where_it_is_the_lowest_of_the_charges_tried_somewhere_in_the_gap": 6, "sites_by_unpaired_electrons": {"1": 6}, "sites_by_element_with_most_spin": {"Ag": 6}, "spin_on_the_added_Ag_where_the_state_has_unpaired_electrons": {"mean": 0.49, "standard_deviation": 0.02, "sites": 6}, "bonds_of_the_added_Ag": {"O": {"mean_number": 5.0, "mean_length_angstrom": 2.23}}, "formation_energy_in_r2scan_ev": {"mean": 14.37, "standard_deviation": 0.65, "sites": 6}}, {"charge": "−3", "sites_by_where_its_carriers_lie": {"on or beside the defect": 6}, "sites_where_it_is_the_lowest_of_the_charges_tried_somewhere_in_the_gap": 6, "sites_by_unpaired_electrons": {"0": 6}, "bonds_of_the_added_Ag": {"O": {"mean_number": 3.7, "mean_length_angstrom": 2.32}}, "formation_energy_in_r2scan_ev": {"mean": 16.13, "standard_deviation": 0.94, "sites": 6}}], "film": {"cells": 6, "atoms_in_a_cell": {"Hf": 36, "O": 72}, "atoms_of_all_its_cells_by_number_of_bonds_in_r2scan": {"Hf": {"5": 4, "6": 77, "7": 113, "8": 20, "9": 2}, "O": {"2": 9, "3": 265, "4": 152, "5": 6}}, "density_in_r2scan_rvv10_g_per_cm3": 9.64, "static_dielectric_constant_in_r2scan": 19.14, "electronic_dielectric_constant_in_r2scan": 4.52, "gap_in_hse06_ev": 5.62, "gap_in_r2scan_ev": 4.49, "cells_found_to_trap_one_hole_stably_with_nothing_added_in_hse06": "6 of 6", "level_of_that_hole_above_valence_edge_in_hse06_ev": {"mean": 1.0, "standard_deviation": 0.14, "sites": 6}, "cells_found_to_trap_one_electron_stably_with_nothing_added_in_hse06": "5 of 5", "level_of_that_electron_above_valence_edge_in_hse06_ev": {"mean": 5.04, "standard_deviation": 0.13, "sites": 5}}, "run_times": ["a batch of r²SCAN relaxations in our DFT code, 118 runs (108 atoms): 16 to 890 s each on 16 vCPUs (AMD EPYC, Intel Xeon).", "a batch of HSE06 relaxations in our DFT code, 43 runs (108 atoms): 60 to 3,135 s each on 16 vCPUs (AMD EPYC).", "a batch of HSE06 single points in our DFT code, 6 runs (108 atoms): 330 to 699 s each on 16 vCPUs (AMD EPYC)."]}